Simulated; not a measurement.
{"formula": "Ca2Au", "space_group": "Pnma", "property": "relaxed structure and formation energy", "method": {"name": "r²SCAN", "program": "our DFT code", "known_error": "On alloys and other crystals with few anions or none in our tests, it missed measured formation enthalpies by 0.05 eV per atom and volumes by 1.5% on average. Its competing phases and elements may have used any of our builds. Put on one zero, their energies agreed within 0.13 meV per atom in nine of ten, but about one magnetic run in fifty ended in another state."}, "notes": ["A learned potential took the relaxation's first steps, and DFT finished it. No distortion of lower symmetry was looked for, except any that an order of spins or orbitals brings, so the crystal may be unstable against one.", "The values with spin–orbit coupling rest on a further run, with no atom moved. All the others leave it out. In our tests on six compounds, our DFT code and VASP differed by 0.01 eV per atom on average in the coupling's effect on the formation energy.", "The hull is built from a list of measured and predicted phases of these elements, in the same method. Most of those were relaxed by a learned potential and then loosely by DFT, which in a few left the potential's cell as it was.", "In our tests the cohesive energies of 22 transition metals missed by 0.4 eV per atom on average, and a compound carries its elements' errors in proportion.", "The states at the Fermi level are averaged over about 0.1 eV.", "A label such as Ca1 counts that element's sites, in the structure's order.", "The formation energy is relative to fcc Ca and fcc Au."], "caution": "Some of these results are doubtful; see the notes after them.", "values": {"formation_energy_eV_per_atom": -0.642, "energy_above_hull_meV_per_atom": 5, "cohesive_energy_eV_per_atom": 3.17, "band_gap_eV": 0.0, "states_at_fermi_level_per_eV_per_atom": 0.7, "unenhanced_sommerfeld_coefficient_mJ_per_K2_per_mol_of_atoms": 1.65, "density_g_per_cm3": 5.36, "volume_Å3_per_atom": 28.63, "magnetic_order": "none", "formation_energy_with_spin_orbit_eV_per_atom": -0.658, "band_gap_with_spin_orbit_eV": 0.0, "states_at_fermi_level_with_spin_orbit_per_eV_per_atom": 0.65, "dimensions_of_bonding": 3, "is_polar": false, "nearest_neighbours_Å": {"Ca–Au": 3.03}, "neighbours": {"Ca1": "5 Au (3 at 3.23 and 2 at 3.54 Å) and 8 Ca at 3.61 to 3.91 Å", "Ca2": "4 Au (2 at 3.03, 1 at 3.04 and 1 at 3.12 Å) and 8 Ca at 3.53 to 3.91 Å [distorted cuboctahedron]", "Au": "9 Ca at 3.03 to 3.54 Å"}, "lowest_mixture_of_other_formulas": [{"formula": "Ca5Au3", "space_group": "I4/mcm", "share_of_atoms": 0.533, "formation_energy_eV_per_atom": -0.71, "structure_is_from": "the Materials Project"}, {"formula": "Ca5Au2", "space_group": "C2/c", "share_of_atoms": 0.467, "formation_energy_eV_per_atom": -0.573, "structure_is_from": "the Materials Project"}], "energy_above_that_mixture_meV_per_atom": 5}, "structure": {"cell": {"a": 7.886, "b": 4.653, "c": 9.364}, "sites": [["Ca", "4c", 0.0235, 0.25, 0.1663], ["Ca", "4c", 0.1458, 0.25, 0.5708], ["Au", "4c", 0.2544, 0.25, 0.8818]], "relaxed_in": "r²SCAN", "before_relaxation": {"source": "a calculated one from the Alexandria database", "space_group": "Pnma", "cell": {"a": 7.892, "b": 4.666, "c": 9.484}, "sites": [["Ca", "4c", 0.0238, 0.25, 0.1672], ["Ca", "4c", 0.1456, 0.25, 0.5699], ["Au", "4c", 0.2527, 0.25, 0.8805]]}}, "notes_on_the_results": {"notes": ["Learned potentials relaxed some other structures of this formula and put them higher, and DFT didn't calculate them, so one may still be lower.", "The relaxed crystal is itself among the listed phases, one from Alexandria.", "No lower state came from starting with parallel or opposed spins. The first, coarse run had moments, which died in the relaxation."]}, "run_times": {"relaxation_and_ground_state": ["The learned potential PET-MAD, first guess at the structure, which DFT may not use (12 atoms): 13 s on 4 vCPUs (Intel Xeon).", "Our DFT code, r²SCAN single point, 9 runs (12 atoms): from 15 s (108 k-points, light settings) to 57 s (108 k-points, spin-polarised, light settings) on 4 vCPUs (AMD EPYC), summing to 5.7 min.", "Our DFT code, r²SCAN single point, 3 runs (12 atoms): from 9 s to 13 s (both of those: 108 k-points, spin-polarised, light settings) on 16 vCPUs (AMD EPYC), summing to 34 s.", "Our DFT code, r²SCAN relaxation (12 atoms, 108 k-points, spin-polarised, 5 steps): 23 s on 16 vCPUs (AMD EPYC).", "Our DFT code, r²SCAN single point with band energies (12 atoms, 144 k-points, bands at 142 k-points): 14 s on 16 vCPUs (AMD EPYC).", "Our DFT code, r²SCAN single point with density of states (12 atoms, 72 k-points, 576-point k-mesh for the density of states): 19 s on 16 vCPUs (AMD EPYC).", "Our DFT code, r²SCAN+SOC single point with density of states (12 atoms, 72 k-points, 576-point k-mesh for the density of states): 1.7 min on 16 vCPUs (Intel Xeon).", "Together these used 75 vCPU-minutes."]}}